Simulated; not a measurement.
{"formula": "TbFe4Al8", "space_group": "I4/mmm", "property": "orbital make-up of the electronic states", "method": {"name": "r²SCAN, with Löwdin's projections of the states", "program": "our DFT code", "known_error": "In our tests on 61 crystals, our DFT code and VASP agreed within 0.05 eV on a centre and 1 point on a share nine times in ten, but another choice of orbitals often changes a share by 10 to 60% of itself, and typically moves a centre by 0.1 eV, or by 0.3 for an early metal's d and 0.7 for a metal's p."}, "notes": ["Our DFT code projects the states on free atoms' orbitals, made orthogonal by Löwdin's method, and our own script averages over energy, so counts and shares are approximate.", "A shell's centre is the mean energy of the middle 80% of its filled states, over all its element's atoms, and its marks are the means around their 10% and 90% points. Its count includes its share of the bonds, so a formally empty shell has one too.", "Energies are from the Fermi level, and states are counted down to −12 eV, or −17 for Tb 5d and Al 3p. A shell may have gaps between its marks, so its centre is a mean and needn't be a level. Weight in a distant band can pull a mark far out, and the centre too.", "Densities of states are of both spins, and are converged to about 5%, except beside narrow peaks and in dips. Those at the Fermi level are averaged over about 0.1 eV, so beside a steep edge they take in its tail.", "The rest of the states lies in shells that aren't named, such as most elements' outer s, or in no orbital, as between the atoms. Most metals' empty p shells aren't projected on, so their neighbours' counts and shares take in part of that weight.", "The d shell of Tb is wide enough to take in part of the neighbours' states, so its weight in the filled states and at the Fermi level can be too high.", "The remaining notes are on the crystal's structure and ground state.", "Tb is calculated as trivalent, with its 4f electrons held in the core, so their moment and levels are left out. Its PAW file is pslibrary's, regenerated with an added f projector that was set by agreement with VASP.", "r²SCAN can give a metal moments that are too large, or that the real one lacks, and can choose the wrong order."], "structure": {"cell": {"a": 8.724, "c": 4.994}, "sites": [["Tb", "2a", 0, 0, 0], ["Fe", "8f", 0.25, 0.25, 0.25], ["Al", "8i", 0.3417, 0, 0], ["Al", "8j", 0.2776, 0.5, 0]], "relaxed_in": "r²SCAN", "starting_structure": "a calculated one from the Materials Project"}, "values": {"filled_shells": {"Tb 5d": {"electrons_per_atom": 2.5, "centre_eV": -2.6, "lower_mark_eV": -6.2, "upper_mark_eV": -0.5}, "Fe 3d": {"electrons_per_atom": 6.9, "centre_eV": -2.27, "lower_mark_eV": -4.2, "upper_mark_eV": -0.7}, "Al 3p": {"electrons_per_atom": 2.3, "centre_eV": -3.81, "lower_mark_eV": -7.9, "upper_mark_eV": -1.0}}, "states_at_the_fermi_level_per_eV_per_atom": 0.48, "mean_states_per_eV_per_atom_in_ranges_from_the_fermi_level": {"−1.5 to 0 eV": 0.61, "−0.3 to 0 eV": 0.5, "0 to 0.3 eV": 0.49, "0 to 1.5 eV": 0.45}, "shares_at_the_fermi_level_percent": {"Fe 3d": 58, "Al 3p": 24, "Tb 5d": 8, "the rest": 10}, "states_at_the_fermi_level_per_eV_per_atom_of_its_element": {"Tb 5d": 0.53, "Fe 3d": 0.91, "Al 3p": 0.19}}, "ground_state": {"method": "r²SCAN", "program": "our DFT code", "energy_above_hull_meV_per_atom": 0, "magnetic_order_without_4f_moments": "ferromagnetic"}, "notes_on_the_results": {"notes": ["Within 1.5 eV of the Fermi level the density of states, per eV and atom and averaged over about 0.1 eV, is highest (0.84) at −1.35 eV. Within 1.5 eV of the Fermi level it is lowest (0.38) at +0.50 eV."]}, "run_times": {"this_property": ["Our DFT code, r²SCAN single point with density of states (13 atoms, 8×8×8 k-mesh, 15×15×15 k-mesh for the density of states, spin-polarised): 48 s on 16 vCPUs (AMD EPYC)."]}}